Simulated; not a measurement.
{"formula": "BaCa2MgRh", "space_group": "P4/mmm", "property": "relaxed structure and formation energy", "method": {"name": "r²SCAN", "program": "dft", "known_error": "On alloys and other crystals with few anions or none in our tests, it missed measured formation enthalpies by 0.05 eV per atom and volumes by 1.5% on average. Its competing phases and elements may have used any of our builds. Put on one zero, their energies agreed within 0.13 meV per atom in nine of ten, but about one magnetic run in fifty ended in another state."}, "notes": ["A learned potential took the relaxation's first steps, and DFT finished it. No distortion of lower symmetry was looked for, except any that an order of spins or orbitals brings, so the crystal may be unstable against one.", "The hull is built from a list of measured and predicted phases of these elements, in the same method. Most of those were relaxed by a learned potential and then loosely by DFT, which in a few left the potential's cell as it was.", "In our tests the cohesive energies of 22 transition metals missed by 0.4 eV per atom on average, and a compound carries its elements' errors in proportion.", "The states at the Fermi level are averaged over about 0.1 eV.", "The formation energy is relative to bcc Ba, fcc Ca, hcp Mg and fcc Rh.", "Our list of phases has no other structure of this formula, so none was compared.", "r²SCAN can give a metal moments that are too large, or that the real one lacks, and can choose the wrong order."], "caution": "Some of these results are doubtful; see the notes after them.", "values": {"formation_energy_eV_per_atom": -0.218, "energy_above_hull_meV_per_atom": 59, "cohesive_energy_eV_per_atom": 2.89, "band_gap_eV": 0.0, "states_at_fermi_level_per_eV_per_atom": 0.74, "unenhanced_sommerfeld_coefficient_mJ_per_K2_per_mol_of_atoms": 1.74, "density_g_per_cm3": 3.48, "volume_Å3_per_atom": 32.93, "magnetic_order": "ferromagnetic", "kind_of_order_is_decided_in_this_method": false, "net_moment_μB_per_formula_unit": 0.68, "dimensions_of_bonding": 3, "is_polar": false, "nearest_neighbours_Å": {"Mg–Rh": 2.68, "Ca–Rh": 2.77, "Ba–Ca": 3.86}, "neighbours": {"Ba": "8 Ca at 3.86 Å and 4 Mg at 3.92 Å [cuboctahedron]", "Ca": "2 Rh at 2.77 Å (180° apart), 4 Ba at 3.86 Å and 4 Mg at 3.86 Å", "Mg": "2 Rh at 2.68 Å (180° apart), 8 Ca at 3.86 Å and 4 Ba at 3.92 Å", "Rh": "2 Mg at 2.68 Å and 4 Ca at 2.77 Å"}, "shortest_distances_of_other_pairs_Å": {"Ca–Ca": 3.92}, "lowest_mixture_of_other_formulas": [{"formula": "CaMg2Rh", "space_group": "Pnma", "share_of_atoms": 0.4, "formation_energy_eV_per_atom": -0.385, "structure_is_by_analogy": true}, {"formula": "Ca5Rh", "space_group": "Pnma", "share_of_atoms": 0.3, "formation_energy_eV_per_atom": -0.215, "structure_is_from": "the Materials Project"}, {"formula": "Ba6Rh", "space_group": "Pnma", "share_of_atoms": 0.233, "formation_energy_eV_per_atom": -0.163, "structure_is_from": "Alexandria"}, {"formula": "Ca3Rh", "space_group": "Pnma", "share_of_atoms": 0.067, "formation_energy_eV_per_atom": -0.305, "structure_is_by_analogy": true}], "energy_above_that_mixture_meV_per_atom": 59}, "structure": {"cell": {"a": 5.54, "c": 5.364}, "sites": [["Ba", "1a", 0, 0, 0], ["Ca", "2e", 0, 0.5, 0.5], ["Mg", "1c", 0.5, 0.5, 0], ["Rh", "1d", 0.5, 0.5, 0.5]], "relaxed_in": "r²SCAN", "before_relaxation": {"source": "a calculated one from the Alexandria database", "space_group": "P4/mmm", "cell": {"a": 5.556, "c": 5.38}, "sites": [["Ba", "1a", 0, 0, 0], ["Ca", "2e", 0, 0.5, 0.5], ["Mg", "1c", 0.5, 0.5, 0], ["Rh", "1d", 0.5, 0.5, 0.5]]}}, "notes_on_the_results": {"notes": ["The magnetic order is undecided, since the lowest states are too close to rank with confidence."]}, "run_times": {"relaxation_and_ground_state": ["The learned potential PET-MAD, first guess at the structure, which DFT may not use (5 atoms): 10 s on 4 vCPUs (Intel Xeon).", "r²SCAN single point, 11 runs: from 7 s (5 atoms, 200 k-points, light settings) to 40 s (10 atoms, 128 k-points, spin-polarised, light settings) on 4 vCPUs (AMD EPYC), summing to 3.7 min.", "r²SCAN single point (10 atoms, 294 k-points, spin-polarised): 15 s on 16 vCPUs (AMD EPYC).", "r²SCAN relaxation (5 atoms, 250 k-points, spin-polarised, 4 steps): 13 s on 16 vCPUs (AMD EPYC).", "r²SCAN single point (10 atoms, 294 k-points, spin-polarised): 72 s on 16 vCPUs (AMD EPYC).", "r²SCAN single point with band energies (5 atoms, 588 k-points, bands at 129 k-points, spin-polarised): 14 s on 16 vCPUs (AMD EPYC).", "Together these used 46 vCPU-minutes."]}}